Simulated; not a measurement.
{"formula": "NaSr2CeF8", "space_group": "I-4m2", "property": "magnetic ground state among collinear orders", "method": {"name": "r²SCAN+U (U = 1 eV on Ce)", "program": "dft", "known_error": "On oxides and halides of Ce and uranium we have tested it on only two measured magnets, which are too few to give its error."}, "notes": ["The moments are spins alone, and a site's is that within a sphere whose radius is about 0.4 of its atom's shortest bond.", "In our tests on UO₂, CeO₂ and CeF₃, the gap in r²SCAN+U was about 1 to 3 eV too narrow (against the measured gaps in Chen and Kaltsoyannis, J. Phys. Chem. C 126, 11426, 2022; Lukens et al., Chemical Science, 2023; and Itoh et al., Journal of Luminescence, 2009)."], "caution": "Some of these results are doubtful; see the notes after them.", "structure": {"cell": {"a": 5.718, "c": 11.411}, "sites": [["Na", "2a", 0, 0, 0], ["Sr", "2b", 0, 0, 0.5], ["Sr", "2c", 0, 0.5, 0.25], ["Ce", "2d", 0, 0.5, 0.75], ["F", "16j", 0.243, 0.2551, 0.6285]], "relaxed_in": "r²SCAN+U (U = 1 eV on Ce)", "starting_structure": "a calculated one from the Alexandria database"}, "values": {"magnetic_order": "ferromagnetic", "kind_of_order_is_decided_in_this_method": false, "net_moment_μB_per_formula_unit": 1.0, "magnetisation_T": 0.062, "site_moments_μB": {"Ce": 0.95}, "list_of_orders": [{"order": "spins opposed in all of the Ce–Ce pairs at 5.72 Å and all at 6.98 Å", "energy_meV_per_magnetic_atom": -0.3}, {"order": "spins opposed in none of the Ce–Ce pairs at 5.72 Å and all at 6.98 Å", "energy_meV_per_magnetic_atom": -0.2}, {"order": "spins opposed in all of the Ce–Ce pairs at 5.72 Å and none at 6.98 Å", "energy_meV_per_magnetic_atom": -0.1}, {"order": "parallel spins", "energy_meV_per_magnetic_atom": 0}]}, "ground_state": {"method": "r²SCAN+U", "program": "dft", "energy_above_hull_meV_per_atom": 17}, "notes_on_the_results": {"notes": ["By their coarse meshes of k-points, the list's energies can be several meV off.", "The lowest orders that were compared lie within 1 meV per magnetic atom of each other, so in this method the crystal would order only below about 10 K, if at all, unless other pairs of spins couple more strongly.", "The magnetic order is undecided, since the lowest states are too close to rank with confidence. One of them has opposed spins and no net moment, and the values are for another.", "This is the lowest state found from six collinear starts. The list's distances and energies, per Ce, are from rougher runs with fewer k-points, on the structure relaxed from parallel spins. With the full k-points, and relaxed only where that promised a gain, the best other state lies within 0.1 meV per Ce of it. The list leaves out further states, from +0.1 up.", "An order of the f orbitals strains the crystal by up to 0.5% and shifts atoms by up to 0.02 Å, which is averaged out in the structure that is given. Before that averaging, Ce has 8 F (4 at 2.39 and 4 at 2.43 Å).", "The electrons with a U may settle in several states, and this is the lowest that a search found in this cell. The orbitals with a U have less symmetry than the starting structure, and the atoms were free to follow. The moment on Ce is the spin alone, without the orbital moment, which opposes the spin and is usually larger. A run that starts from free atoms' orbitals, with high parallel spins, ends instead in a metal. That lies 42 meV per atom above the lowest state that a search of the orbitals finds, with both on a starting guess that a learned potential had relaxed and DFT hadn't."]}}